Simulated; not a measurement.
{"material": "amorphous Si₈₆Sc₁₄ oxide", "family": "silicate, aluminate and oxynitride glasses", "design": {"Al": 0, "Mg": 0, "Sr": 0, "La": 0, "Y": 0, "Sc": 14, "Ta": 0, "Ti": 0, "nitrogen": 0}, "nominal_atomic_percent": {"Si": 29.35, "Sc": 4.78, "O": 65.87}, "method": "A learned potential (a NEP fitted to r²SCAN) cooled 16 melts of about 400 atoms from 4088 K at 7 K/ps in LAMMPS. Anions were kept from pairing in the melts, and any percentage of N in the name is of the anions. The densities and neighbours are the potential's, at 300 K, over the 16 that stayed amorphous. The mean coordination counts the anions around a cation, which lie within 2.75 Å of Sc and 2.1 Å of Si. The neighbours are counted in the same way. The rest are means over small cells, which the potential quenched faster. r²SCAN in the DFT code relaxed the atoms without spin, in a cell whose volume the potential had set, and HSE06 was run on the result. A gap lies between a cell's highest filled and lowest empty levels at Γ, so tail and defect states count. The formation energy is from the elements' crystals and O₂ and N₂ molecules, with no correction. The quench is many orders of magnitude faster than any real melt's, and the glass has no hydrogen or pores, so a deposited film may be denser or lighter. This composition may crystallise or unmix when it is really melted.", "check_against_measurements": {"summary": "This method's density was compared with 56 measurements on bulk silicate, aluminate and oxynitride glasses, of which 23 were new after the potential's last refit. It was 4% low on average and 11% low at worst, in the only glass with Ta, and a change between two glasses was off by 3.7% (root mean square). Only one glass had Ti, and every one with nitrogen also had Mg, Sr, Sc, Y or La. The number density is the same quantity over the known mean mass, so it has the same errors. No deposited film was compared, and nor was any gap, formation energy or coordination number.", "properties": {"density": {"bar": "met", "least_change_taken_as_resolved": "8%"}, "number density": {"bar": "met", "least_change_taken_as_resolved": "8%"}}}, "density_g_per_cm3": {"mean": 2.325, "standard_error": 0.008}, "atoms_per_nm3": {"mean": 66.895, "standard_error": 0.244}, "mean_coordination": {"mean": 4.159, "standard_error": 0.006}, "formation_energy_ev_per_atom": {"mean": -2.992, "standard_error": 0.01}, "r2scan_gap_ev": {"mean": 4.535, "standard_error": 0.192}, "hse06_gap_ev": {"mean": 5.824, "standard_error": 0.167}, "each_glass_density_g_per_cm3": [2.297, 2.336, 2.347, 2.332, 2.285, 2.319, 2.298, 2.397, 2.344, 2.316, 2.316, 2.335, 2.338, 2.324, 2.251, 2.364], "neighbours": {"Sc": {"O": {"number": 5.121, "distance_angstrom": 2.134}}, "Si": {"O": {"number": 4.002, "distance_angstrom": 1.626}}}, "small_cells": {"asked": 6, "relaxed": 6, "with_hse06": 6, "whose_relaxation_ended_early": 0, "with_crystalline_order": 0}, "run_times": ["a learned potential's quench at 7 K/ps in LAMMPS, 4 melts to a run, 4 runs (399 to 401 atoms): 3,362 to 3,665 s each on 4 vCPUs (AMD EPYC).", "a learned potential's quench of 6 small cells in LAMMPS (79 atoms): 285 s on 4 vCPUs (AMD EPYC).", "r²SCAN relaxation, 6 runs (79 to 82 atoms): 41 to 97 s each on 16 vCPUs (AMD EPYC, Intel Xeon).", "r²SCAN single point, 6 runs (79 to 82 atoms): 6 to 11 s each on 16 vCPUs (AMD EPYC).", "HSE06 single point, 6 runs (79 to 82 atoms): 19 to 23 s each on 16 vCPUs (AMD EPYC, Intel Xeon)."]}